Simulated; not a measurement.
{"title": "Dissociative adsorption, on Ru(0001), with a quarter layer of O in hcp hollows (2×2): HfCl₄ dissociates at its bond to Cl", "sort": "dissociative adsorption", "process": "Steps of this sort occur in chemical vapour and atomic layer deposition. These molecules and this surface are one of many combinations that were calculated for comparison, and need not be a working process.", "equation": "HfCl₄ → HfCl₃* + Cl*", "notation": "A star marks what is bound to the surface.", "surface": "Ru(0001), with a quarter layer of O in hcp hollows (2×2)", "molecules": ["HfCl₄, hafnium tetrachloride"], "series": [{"series": "on several surfaces: HfCl₄ dissociates at its bond to Cl", "what_changes": "the surface", "here": "Ru(0001), with a quarter layer of O in hcp hollows (2×2)"}, {"series": "on Ru(0001), with a quarter layer of O in hcp hollows (2×2): MCl₄ dissociates at its bond to Cl", "what_changes": "the central atom M", "here": "Hf"}, {"series": "on Ru(0001), with a quarter layer of O in hcp hollows (2×2): HfL₄ dissociates at its bond to L", "what_changes": "the ligand L", "here": "Cl"}], "method": {"slab": "The slab was cut from the bulk crystal, with 4 atomic layers. The lowest 2 are held at the bulk's places. The cell has r²SCAN+rVV10's own lattice constants. For this record DFT relaxed all but the 32 held atoms of the slab's 68 (Ru₆₄O₄), in a periodic cell of 10.79 by 10.79 Å at 120° (1.01 nm²) that is 25 Å high.", "dft": "Plane-wave PAW DFT in our DFT code, with a cutoff of 540 eV (around which the plane waves fade out), a 3×3 mesh of k-points shifted from Γ by 0.5 and 0.5 of a step, Gaussian smearing of 0.2 eV and a dipole correction. Each gas is one molecule in a box, at the same cutoff. Structures were converged on r²SCAN+rVV10's own forces, to 0.03 eV/Å unless a doubt says otherwise, by our optimiser, in which a learned potential only chooses the next point. Each energy is then a single point with a search for lower electronic states, magnetic ones included. The values in rev-vdW-DF2 and RPBE are such single points on r²SCAN+rVV10's structures, and not those methods' own minima or saddles. RPBE has no dispersion term, so can put a state that dispersion binds, as it does a large adsorbed molecule, far too high.", "search": "Paths were searched with the potential PET-MAD (PET-MAD-S 1.6, learned from r²SCAN without spin), with D3(BJ) added. From 18 choices of reacting atoms it relaxed 198 poses with the bonds half made, tried to climb from 32 of them to saddles, and drove the bonds from 20 other starts, and found 29 paths, repeats included. The choices were of these sorts: with the molecule's Hf brought to an O atom bonded to three Ru, and its Cl to a Ru atom bonded to nine Ru; with the molecule's Hf brought to an O atom bonded to three Ru, and its Cl to a Ru atom bonded to one O and nine Ru; over one Ru atom; with the molecule's Hf brought to a Ru atom bonded to one O and nine Ru, and its Cl to a Ru atom bonded to nine Ru; with the molecule's Hf brought to a Ru atom bonded to nine Ru, and its Cl to a Ru atom bonded to one O and nine Ru; with the molecule's Hf brought to a Ru atom bonded to one O and nine Ru, and its Cl to a Ru atom bonded to one O and nine Ru; with only the ligand brought to a Ru atom bonded to nine Ru. A second learned potential made 153 further searches for saddles and relaxed 200 poses of the adsorbed gas. 10 of the lowest paths were then tried in DFT. The record gives one that runs downhill from the gas if there is one, and otherwise the lowest, preferring those without side reactions. Each saddle has a negative curvature in DFT, and was followed down on both sides. A lower path, or another reaction altogether, may exist. Any barrier between the gas and the path's start wasn't searched for in DFT.", "zero_point_terms": "They are harmonic, from the vibrations of 9 atoms at and around the reacting bonds, with all the others held. Each is for r²SCAN+rVV10's own states, and needn't suit a method whose value is between others.", "warnings": "The optimiser's points go through the program's interface for dynamics, which can warn of a trajectory's energy whenever the search jumps to an unrelated structure. A real change of electronic state at a given structure shows against its single point, and is then listed as a doubt."}, "known_errors": ["This sort of step missed our check against measurements. Against 10 barriers from the gas to the dissociation of H₂, CH₄ and NH₃ on elemental metals, derived from experiments, r²SCAN+rVV10 was off by 0.34 eV on average (55% of their mean size), and too low in 9. Of 24 differences over 0.3 eV between those cases, r²SCAN+rVV10 had the right sign in 24, and was off by 0.26 eV (35%) on average. Most of the references are for a rigid face, where ours relaxes. That of H₂ on Ru is on the way in from the gas, where ours is a later saddle. No precursor was checked.", "In 97 random steps of this kind, searched with one potential, a second search with twice the tries found a path more than 0.1 eV lower, or one with no barrier, in 16, where barriers averaged 0.9 eV. Three slower ones hadn't ended, and neither search can find a mechanism that wasn't among its routes.", "On our structures, mostly of non-metals, VASP's single points repeated 133 of r²SCAN+rVV10's barriers to 0.008 eV on average (1% of their mean size), and 159 reaction energies to 0.012 eV (1%). A finer k-mesh moved such values by under 0.01 eV on average (under 1%), and by 0.17 eV at most.", "Energies are electronic ones, extrapolated to no smearing, with no zero-point, thermal or entropy terms and no spin–orbit coupling. They hold for this slab and coverage, and the slab's size wasn't varied for this case."], "reacting_bonds": {"site_and_mechanism": "with the molecule's Hf brought to an O atom bonded to three Ru, and its Cl to a Ru atom bonded to one O and nine Ru", "bonds_to_break": ["Hf69–Cl70"], "pairs_that_the_search_drew_together": ["Hf69–O66", "Cl70–Ru52"]}, "outcome": "Two saddles were found on the path.", "values": [{"quantity": "barrier", "definition": "The energy of saddle 1 less that of the path's start. It's the path's largest rise from a minimum to a later saddle.", "eV": {"r²SCAN+rVV10": 0.36, "rev-vdW-DF2": 0.28, "RPBE": 0.27}, "agreement": "The slab's 2 methods with dispersion span 0.08 eV, or 22% of r²SCAN+rVV10's value.", "zero_point_term_to_add_eV": {"r²SCAN+rVV10": -0.02}}, {"quantity": "saddle's energy from the gas", "definition": "The energy of saddle 1 less that of the reactants apart. It's negative where the saddle lies below the gas's level.", "eV": {"r²SCAN+rVV10": -2.45, "rev-vdW-DF2": -2.01, "RPBE": -0.05}, "agreement": "The slab's 2 methods with dispersion agree on the sign, and span 0.44 eV, or 18% of r²SCAN+rVV10's value. RPBE, without dispersion, has the same sign as r²SCAN+rVV10.", "zero_point_term_to_add_eV": {"r²SCAN+rVV10": -0.01}}, {"quantity": "reverse barrier", "definition": "The energy of saddle 1 less that of the path's end. It's the largest such rise on the way back from the path's end.", "eV": {"r²SCAN+rVV10": 0.23, "rev-vdW-DF2": 0.25, "RPBE": 0.26}, "agreement": "The slab's 2 methods with dispersion span 0.02 eV, or 9% of r²SCAN+rVV10's value.", "zero_point_term_to_add_eV": {"r²SCAN+rVV10": -0.01}}, {"quantity": "adsorption energy", "definition": "The energy of the path's start less that of the reactants apart. It's negative where the gas binds, before it reacts. Only places near the reacting sites were searched.", "eV": {"r²SCAN+rVV10": -2.81, "rev-vdW-DF2": -2.29, "RPBE": -0.32}, "agreement": "The slab's 2 methods with dispersion agree on the sign, and span 0.52 eV, or 19% of r²SCAN+rVV10's value. RPBE, without dispersion, has the same sign as r²SCAN+rVV10.", "zero_point_term_to_add_eV": {"r²SCAN+rVV10": 0.01}}, {"quantity": "reaction energy", "definition": "The energy of the path's end less that of the reactants apart. It's negative where the step releases energy. The product is the minimum in which this path ends, and may not be the lowest.", "eV": {"r²SCAN+rVV10": -2.68, "rev-vdW-DF2": -2.26, "RPBE": -0.31}, "agreement": "The slab's 2 methods with dispersion agree on the sign, and span 0.42 eV, or 16% of r²SCAN+rVV10's value. RPBE, without dispersion, has the same sign as r²SCAN+rVV10.", "zero_point_term_to_add_eV": {"r²SCAN+rVV10": 0.01}}], "rate_constants": {"about": "log₁₀ of rates in s⁻¹ over one saddle at one site, by harmonic transition-state theory. Each takes its method's energies, and r²SCAN+rVV10's quantum vibrations of the atoms that the zero-point terms cover, with those under 50 cm⁻¹ raised to that. The spread is that of the methods with dispersion. It isn't the whole error, since tunnelling, other paths, anharmonic motion and the other atoms' entropy are left out. None is given where a barrier is too low for the theory, or from a molecule that the method binds by under 3kT. They haven't been checked against measurements, and aren't rates of growth or etching.", "tables": [{"of": "From the path's start over saddle 1. The molecule can desorb instead, so this doesn't rank gases by how readily they react.", "rates": [{"celsius": 100, "log10_per_second": {"r²SCAN+rVV10": 7.7, "rev-vdW-DF2": 8.8, "RPBE": 9.0}, "spread_in_decades": 1.1}, {"celsius": 200, "log10_per_second": {"r²SCAN+rVV10": 8.7, "rev-vdW-DF2": 9.6, "RPBE": 9.7}, "spread_in_decades": 0.9}, {"celsius": 300, "log10_per_second": {"r²SCAN+rVV10": 9.4, "rev-vdW-DF2": 10.1, "RPBE": 10.2}, "spread_in_decades": 0.7}, {"celsius": 400, "log10_per_second": {"r²SCAN+rVV10": 9.9, "rev-vdW-DF2": 10.5, "RPBE": 10.6}, "spread_in_decades": 0.6}]}, {"of": "Backwards from the path's end over saddle 1.", "rates": [{"celsius": 100, "log10_per_second": {"r²SCAN+rVV10": 9.5, "rev-vdW-DF2": 9.2, "RPBE": 9.1}, "spread_in_decades": 0.3}, {"celsius": 200, "log10_per_second": {"r²SCAN+rVV10": 10.2, "rev-vdW-DF2": 9.9, "RPBE": 9.9}, "spread_in_decades": 0.3}, {"celsius": 300, "log10_per_second": {"r²SCAN+rVV10": 10.6, "rev-vdW-DF2": 10.4, "RPBE": 10.3}, "spread_in_decades": 0.2}, {"celsius": 400, "log10_per_second": {"r²SCAN+rVV10": 10.9, "rev-vdW-DF2": 10.7, "RPBE": 10.7}, "spread_in_decades": 0.2}]}]}, "notes": ["A separate search over sites and conformers found no product of this equation alone that lies more than 0.05 eV below this path's.", "In the potential, 2 of the 29 paths that were found reached the product with no saddle."], "states": {"about": "All of these are r²SCAN+rVV10's, unless a key names another method. An atom's number is its place in the cell, and a bonded neighbour is any atom within about 1.3 times the sum of the covalent radii, which at a saddle can be a mere contact. Energies count from the surface before the step, with any arriving gas far away. An imaginary wavenumber is from DFT's curvature along a direction that the optimiser's model gave, so its size is a lower limit. Where a molecule has no bound empty level, its LUMO is a state of its box. A d band's centre is taken from 10 eV below the Fermi level to 5 eV above. The dipole is the whole cell's, and is positive where its positive end is on top.", "in_order": [{"state": "the surface before the step", "is": "a minimum", "bonded_neighbours_Å": {"Ru52": "O66 2.00, 9 Ru at 2.54 to 2.86", "O66": "Ru51 2.00, Ru63 2.00, Ru52 2.00"}, "bader_charges_e": {"Ru52": 0.24, "O66": -0.93}, "work_function_eV": 5.29, "d_band_centres_from_the_fermi_level_eV": {"Ru52": -1.88}, "dipole_e_Å": -0.09}, {"state": "the arriving gas", "is": "a molecule of HfCl₄", "lengths_Å": {"Hf69–Cl70": 2.3}, "bonded_neighbours_Å": {"Hf69": "Cl71 2.30, Cl70 2.30, Cl72 2.30, Cl73 2.30", "Cl70": "Hf69 2.30"}, "bader_charges_e": {"Hf69": 2.39, "Cl70": -0.6}, "homo_lumo_gap_eV": {"r²SCAN+rVV10": 5.88}}, {"state": "the path's start", "is": "a minimum", "energy_eV": -2.81, "lengths_Å": {"Hf69–Cl70": 2.47, "Hf69–O66": 2.01, "Cl70–Ru52": 3.56}, "bonded_neighbours_Å": {"Ru52": "O66 2.14, 9 Ru at 2.53 to 2.77, Hf69 2.74", "O66": "Hf69 2.01, Ru63 2.13, Ru51 2.13, Ru52 2.14", "Hf69": "O66 2.01, Cl72 2.33, Cl70 2.47, Cl73 2.52, Cl71 2.52, Ru52 2.74", "Cl70": "Hf69 2.47, Ru49 2.75, Ru53 2.76"}, "bader_charges_e": {"Ru52": -0.04, "O66": -1.12, "Hf69": 2.4, "Cl70": -0.59, "sum over the atoms from the gas": 0.0}, "work_function_eV": 5.44, "dipole_e_Å": -0.19, "other_bonds_since_the_reactants": "Ru49–Cl70, Ru52–Hf69, Ru53–Cl70, Ru56–Cl71 and Ru64–Cl73 formed"}, {"state": "saddle 1", "is": "a saddle", "energy_eV": -2.45, "lengths_Å": {"Hf69–Cl70": 2.63, "Hf69–O66": 1.95, "Cl70–Ru52": 3.22}, "imaginary_wavenumber_per_cm": 100, "bonded_neighbours_Å": {"Ru52": "9 Ru at 2.51 to 2.77, Hf69 2.76", "O66": "Hf69 1.95, Ru63 2.13, Ru51 2.13", "Hf69": "O66 1.95, Cl72 2.33, Cl71 2.52, Cl73 2.52, Cl70 2.63, Ru52 2.76", "Cl70": "Ru53 2.57, Ru49 2.58, Hf69 2.63"}, "bader_charges_e": {"Ru52": -0.18, "O66": -1.11, "Hf69": 2.38, "Cl70": -0.55, "sum over the atoms from the gas": 0.03}, "work_function_eV": 5.61, "dipole_e_Å": -0.28, "other_bonds_since_the_reactants": "Ru49–Cl70, Ru52–Hf69, Ru53–Cl70, Ru56–Cl71 and Ru64–Cl73 formed, and Ru52–O66 parted"}, {"state": "intermediate 1", "is": "a minimum", "energy_eV": -2.69, "lengths_Å": {"Hf69–Cl70": 2.76, "Hf69–O66": 1.93, "Cl70–Ru52": 2.53}, "other_bonds_since_the_reactants": "Ru49–Cl70, Ru51–Hf69, Ru52–Hf69, Ru53–Cl70, Ru56–Cl71, Ru62–O66, Ru63–Hf69 and Ru64–Cl73 formed, and Ru52–O66 parted"}, {"state": "saddle 2", "is": "a saddle", "energy_eV": -2.53, "lengths_Å": {"Hf69–Cl70": 3.46, "Hf69–O66": 1.93, "Cl70–Ru52": 3.3}, "imaginary_wavenumber_per_cm": 73, "bonded_neighbours_Å": {"Ru52": "9 Ru at 2.53 to 2.76, Hf69 2.73", "O66": "Hf69 1.93, Ru51 2.19, Ru63 2.20", "Hf69": "O66 1.93, Cl72 2.35, Cl71 2.52, Cl73 2.52, Ru52 2.73, Ru51 3.11, Ru63 3.11", "Cl70": "Ru53 2.44, Ru49 2.45"}, "bader_charges_e": {"Ru52": -0.25, "O66": -1.11, "Hf69": 2.3, "Cl70": -0.46, "sum over the atoms from the gas": 0.05}, "work_function_eV": 5.83, "dipole_e_Å": -0.4, "other_bonds_since_the_reactants": "Ru49–Cl70, Ru51–Hf69, Ru52–Hf69, Ru53–Cl70, Ru56–Cl71, Ru63–Hf69 and Ru64–Cl73 formed, and Ru52–O66 parted"}, {"state": "the path's end", "is": "a minimum", "energy_eV": -2.68, "lengths_Å": {"Hf69–Cl70": 4.32, "Hf69–O66": 1.93, "Cl70–Ru52": 3.8}, "bonded_neighbours_Å": {"Ru52": "9 Ru at 2.53 to 2.79, Hf69 2.74", "O66": "Hf69 1.93, Ru51 2.20, Ru63 2.20", "Hf69": "O66 1.93, Cl72 2.35, Cl71 2.51, Cl73 2.51, Ru52 2.74, Ru51 3.08, Ru63 3.08", "Cl70": "Ru54 2.46, Ru49 2.51, Ru53 2.51"}, "bader_charges_e": {"Ru52": -0.28, "O66": -1.11, "Hf69": 2.29, "Cl70": -0.43, "sum over the atoms from the gas": 0.05}, "work_function_eV": 5.78, "dipole_e_Å": -0.37, "other_bonds_since_the_reactants": "Ru49–Cl70, Ru51–Hf69, Ru52–Hf69, Ru53–Cl70, Ru54–Cl70, Ru56–Cl71, Ru63–Hf69 and Ru64–Cl73 formed, and Ru52–O66 parted"}]}, "structures": {"about": "Positions in Å of the reacting groups and the atoms that hold them, with the vacuum along +z. The slab is periodic in its plane, so two bonded atoms may be printed a cell apart. The minima and saddles are r²SCAN+rVV10's.", "the path's start": "Ru49 -3.98 10.10 12.39; Ru51 -1.29 5.41 12.35; Ru52 -2.70 7.80 12.25; Ru53 -1.41 10.10 12.39; Ru54 -2.70 12.48 12.28; Ru56 -0.03 7.78 12.32; Ru63 -4.10 5.41 12.35; Ru64 -5.37 7.78 12.32; O66 -2.70 6.24 13.71; Hf69 -2.70 7.80 14.99; Cl70 -2.71 10.26 14.82; Cl71 -0.19 7.78 14.81; Cl72 -2.70 6.95 17.15; Cl73 -5.21 7.78 14.81", "saddle 1": "Ru49 -3.99 10.10 12.38; Ru51 -1.34 5.40 12.35; Ru52 -2.70 7.81 12.19; Ru53 -1.41 10.10 12.38; Ru54 -2.70 12.48 12.28; Ru56 -0.06 7.76 12.34; Ru63 -4.06 5.40 12.35; Ru64 -5.34 7.76 12.33; O66 -2.70 5.63 13.97; Hf69 -2.70 7.34 14.91; Cl70 -2.70 9.95 14.61; Cl71 -0.19 7.65 14.80; Cl72 -2.70 6.87 17.19; Cl73 -5.20 7.65 14.80", "saddle 2": "Ru49 -3.99 10.10 12.39; Ru51 -1.37 5.41 12.31; Ru52 -2.70 7.83 12.23; Ru53 -1.41 10.10 12.39; Ru54 -2.70 12.46 12.29; Ru56 -0.06 7.75 12.34; Ru63 -4.03 5.41 12.31; Ru64 -5.34 7.75 12.34; O66 -2.70 5.02 14.01; Hf69 -2.70 6.81 14.76; Cl70 -2.70 10.25 14.46; Cl71 -0.29 7.54 14.78; Cl72 -2.70 6.67 17.10; Cl73 -5.10 7.54 14.78", "the path's end": "Ru49 -3.99 10.09 12.39; Ru51 -1.36 5.41 12.31; Ru52 -2.70 7.86 12.25; Ru53 -1.41 10.09 12.39; Ru54 -2.70 12.45 12.31; Ru56 -0.06 7.76 12.34; Ru63 -4.03 5.41 12.31; Ru64 -5.34 7.76 12.34; O66 -2.70 4.95 13.99; Hf69 -2.69 6.73 14.75; Cl70 -2.70 11.03 14.32; Cl71 -0.33 7.59 14.79; Cl72 -2.70 6.56 17.09; Cl73 -5.06 7.58 14.79"}, "run_times": ["search for the step's paths with the learned potential PET-MAD and D3(BJ) (73 atoms): 1,632 s on 16 vCPUs (Intel Xeon).", "first guesses at the step's saddles with the learned potential PET-MAD and D3(BJ) (73 atoms): 275 s on 16 vCPUs (AMD EPYC).", "searches for saddles and their ends with a learned potential, and not DFT, 3 runs (73 atoms): 14 to 373 s each on one shared H100.", "turning groups about their bonds, with no energies: 1 s on 4 vCPUs (AMD EPYC).", "relaxations with a learned potential, and not DFT, 2 runs (73 atoms): 27 to 46 s each on one shared H100.", "checks of the proposed structures with the learned potential PET-MAD and D3(BJ), 2 runs (73 atoms): 18 to 69 s each on 8 vCPUs (AMD EPYC, Intel Xeon).", "r²SCAN+rVV10 relaxation in our DFT code, with the learned potential PET-MAD choosing the steps, 8 runs (68 to 73 atoms): 155 to 451 s each on 16 vCPUs (AMD EPYC, AMD EPYC 9755, Intel Xeon).", "r²SCAN+rVV10 single point in our DFT code, with a search for lower electronic states, 13 runs (68 to 73 atoms): 926 to 3,579 s each on 16 vCPUs (AMD EPYC, Intel Xeon, Intel Xeon 6975P-C, Intel Xeon Platinum 8375C).", "r²SCAN+rVV10 relaxation of a molecule in our DFT code, with the learned potential PET-MAD choosing the steps (5 atoms): 17 s on 8 vCPUs (AMD EPYC).", "r²SCAN+rVV10 single point of a molecule in our DFT code, with a search for lower electronic states (5 atoms): 31 s on 8 vCPUs (AMD EPYC).", "r²SCAN+rVV10 search for saddles and their ends in our DFT code, with the learned potential PET-MAD choosing the steps (73 atoms): 6,175 s on 16 vCPUs (AMD EPYC).", "search for the lowest product with the learned potential PET-MAD and D3(BJ) (73 atoms): 179 s on 16 vCPUs (Intel Xeon).", "rev-vdW-DF2 single point of a molecule in our DFT code, with a search for lower electronic states (5 atoms): 22 s on 8 vCPUs (AMD EPYC).", "RPBE single point of a molecule in our DFT code, with a search for lower electronic states (5 atoms): 8 s on 8 vCPUs (AMD EPYC).", "rev-vdW-DF2 single point in our DFT code, with a search for lower electronic states (68 atoms): 278 s on 16 vCPUs (AMD EPYC).", "RPBE single point in our DFT code, with a search for lower electronic states (68 atoms): 308 s on 16 vCPUs (AMD EPYC).", "rev-vdW-DF2 single points on 4 structures in our DFT code, with a search for lower electronic states (73 atoms): 1,853 s on 16 vCPUs (Intel Xeon).", "RPBE single points on 4 structures in our DFT code, with a search for lower electronic states (73 atoms): 1,161 s on 16 vCPUs (AMD EPYC).", "r²SCAN+rVV10 force constants by finite differences in our DFT code, 5 runs (68 to 73 atoms): 1,538 to 3,069 s each on 16 vCPUs (AMD EPYC, Intel Xeon).", "r²SCAN+rVV10 force constants by finite differences in our DFT code (5 atoms): 82 s on 8 vCPUs (AMD EPYC)."]}